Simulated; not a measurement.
{"series": "desorption of a group V dimer, as the top layers change (reaction: 2 Sb (top layer) → Sb₂(g) + a dimer vacancy; crystal: Ge; face: (001)-2×1; cover of the other sites: none; at the two atoms of one dimer (bare Sb and bare Sb))", "what_changes": "the top layers", "about": "These values are gathered from the members' own records, and the series may have further members that aren't given here. A pair of members is compared in the methods that have both. The methods disagree on it if two put it in opposite orders, each by more than any stated margin, and it's otherwise too close to tell if one is within that margin. Signs are counted likewise. A percentage is null where the mean size is within the margin. Agreement between methods doesn't show that they're right.", "quantities": [{"quantity": "the reaction energy, in eV", "methods_and_checks": ["Plane-wave PAW DFT on slabs in the DFT code, with no zero-point terms. A learned potential proposed the structures, r²SCAN+rVV10 converged them, and any other method is a single point on those. This sort of step hasn't been checked against measurements. Where 17 of our saddles' energies from the gas were set against experiments, mostly for small molecules on silicon and metals, r²SCAN+rVV10 was off by 0.38 eV on average (70% of their mean size), and too low in 16. On the same structures the error was 0.30 eV (55%) in rev-vdW-DF2, 0.28 eV (51%) in RPBE. RPBE has no dispersion term, so can put a state that dispersion binds, as it does a large adsorbed molecule, far too high. The methods' agreement is therefore also counted without it."], "members": [{"member": "one whole layer of the element that leaves", "note": "Its own record lists a doubt.", "r²SCAN+rVV10": 5.18, "HSE06-D3(BJ)": 5.92, "rev-vdW-DF2": 4.23, "RPBE": 3.15}, {"member": "the crystal's own", "note": "The program warned of one of its states in HSE06-D3(BJ).", "r²SCAN+rVV10": 5.36, "HSE06-D3(BJ)": 5.92, "rev-vdW-DF2": 4.27, "RPBE": 3.35}], "agreement": {"margin": 0.03, "all methods but RPBE": {"on_each_member's_sign": {"agree": 2, "disagree": 0}, "on_each_pair's_order": {"agree": 0, "disagree": 0, "too_close_to_tell": 1}}, "all methods": {"on_each_member's_sign": {"agree": 2, "disagree": 0}, "on_each_pair's_order": {"agree": 0, "disagree": 0, "too_close_to_tell": 1}}, "HSE06-D3(BJ) against r²SCAN+rVV10": {"on_each_member's_sign": {"agree": 2, "disagree": 0}, "on_each_pair's_order": {"agree": 0, "disagree": 0, "too_close_to_tell": 1}, "mean_difference": 0.65, "mean_absolute_difference_as_percent_of_the_mean_size": 12.3, "mean_absolute_difference_in_changes_between_members_as_percent_of_their_mean_size": 100.0}, "rev-vdW-DF2 against r²SCAN+rVV10": {"on_each_member's_sign": {"agree": 2, "disagree": 0}, "on_each_pair's_order": {"agree": 1, "disagree": 0}, "mean_difference": -1.02, "mean_absolute_difference_as_percent_of_the_mean_size": 19.4, "mean_absolute_difference_in_changes_between_members_as_percent_of_their_mean_size": 77.8}, "RPBE against r²SCAN+rVV10": {"on_each_member's_sign": {"agree": 2, "disagree": 0}, "on_each_pair's_order": {"agree": 1, "disagree": 0}, "mean_difference": -2.02, "mean_absolute_difference_as_percent_of_the_mean_size": 38.3, "mean_absolute_difference_in_changes_between_members_as_percent_of_their_mean_size": 11.1}}}]}